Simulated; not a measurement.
{"formula": "(O2)PdF5", "space_group": "P1", "property": "surface energy and work function", "of": {"face": "(0 1 -1)", "terminations": ["F, with F at 1.09 Å, F at 1.60 Å and O2Pd at 1.82 Å beneath it as cut", "F, with F at 1.09 Å and O2Pd at 1.78 Å beneath it as cut"]}, "method": {"name": "r²SCAN+rVV10 on a slab", "program": "dft", "known_error": "In our r²SCAN tests on four faces of Fe and Ni, work functions were 0.25 to 1.0 eV too low, and Fe's mean surface energy matched measurement; other magnets' are untested."}, "notes": ["The slab was started in the crystal's magnetic order, and no other was tried at the face.", "The surface stress is rough: in our test on one face of a metal, it went from 0.8 to 1.9 N/m with the mesh and the thickness.", "Layers, chains or molecules can stay where the learned potential left them, with forces under the limit, so the outer atoms' moves are unsure.", "The moments are sizes, for each element's outermost atoms, however deep those lie. Each is within a sphere whose radius is about 0.4 of its atom's shortest bond, so a change in that bond at the face changes the value by that alone.", "The cut isn't flat, but goes round some atoms.", "The cut breaks no bond between nearest neighbours.", "The slab's two sides differ, so its energy and stress are their means, and any pair of numbers is in the order of the terminations.", "The slab is bare and stoichiometric. A learned potential (PET-OMat) chose its cut and starting positions, from which r²SCAN+rVV10 relaxed it, with its middle held. A reconstruction may have been missed, and no other thickness was tried.", "The remaining notes are on the crystal's structure and ground state.", "r²SCAN+rVV10 can give a metal moments that are too large, or that the real one lacks, and can choose the wrong order."], "caution": "The crystal's structure or ground state is in some doubt; see the notes after the results.", "values": {"mean_surface_energy_J_per_m2": 0.23, "work_function_eV": [8.95, 8.96], "mean_tensile_surface_stress_averaged_over_directions_N_per_m": 0.2, "outer_atoms_move_out_from_slab_middle_A": [{"F": -0.12}, {"F": -0.09}], "moment_within_spheres_of_topmost_atoms_μB": [{"O": 0.39}, {"O": 0.39}], "their_moment_within_spheres_in_the_crystal_μB": [{"O": 0.33}, {"O": 0.33}]}, "structure": {"cell": {"a": 3.874, "b": 4.838, "c": 6.399, "alpha": 69.34, "beta": 72.41, "gamma": 66.64}, "sites": [["Pd", "1a", 0, 0, 0], ["O", "1a", 0.2206, 0.5025, 0.4955], ["O", "1a", 0.5139, 0.5071, 0.4951], ["F", "1a", 0.1412, 0.5672, 0.1495], ["F", "1a", 0.1803, 0.9358, 0.7062], ["F", "1a", 0.495, -0.027, 0.0373], ["F", "1a", 0.8214, 0.0658, 0.2938], ["F", "1a", 0.8602, 0.4312, 0.8488]], "relaxed_in": "r²SCAN+rVV10", "starting_structure": "a calculated one from the Alexandria database", "slab": {"atoms": 32, "thickness_A": 12.4, "surface_cell": {"a": 3.87, "b": 8.45, "gamma": 89.9}}}, "ground_state": {"method": "r²SCAN+rVV10", "program": "dft", "energy_above_hull_meV_per_atom": 0, "magnetic_order": "ferromagnetic", "kind_of_order_is_decided_in_this_method": false}, "notes_on_the_results": {"notes": ["Another cut of this face gives 0.34 J/m², as the mean of its two sides.", "The remaining notes are on the crystal's structure and ground state.", "The magnetic order is undecided, since the lowest states are too close to rank with confidence.", "The crystal's O₂ or O₃ groups have unpaired electrons, which r²SCAN+rVV10 spreads into a band. The superoxides of K, Rb and Cs are really insulators (Kováčik et al., 2012, arXiv:1206.1423), and this crystal may well be one too."]}, "run_times": {"this_property": ["The learned potential PET-OMat, first guess at the structure, which DFT may not use (8 atoms): 12 s on 4 vCPUs (AMD EPYC).", "The learned potential PET-OMat, screening and relaxations of candidate slabs, 4 runs (at most 96 atoms): from 1.9 min (1 face) to 6.8 min (13 faces) on 16 vCPUs (AMD EPYC), summing to 15 min.", "r²SCAN+rVV10 relaxation in a fixed cell, 5 runs (spin-polarised, cell with vacuum): from 48 s (24 atoms, 60 k-points, 7 steps) to 13 min (32 atoms, 50 k-points, 16 steps) on 16 vCPUs, summing to 32 min.", "r²SCAN+rVV10 single point, 8 runs (spin-polarised): from 46 s (8 atoms, 2,310 k-points) to 11 min (48 atoms, 70 k-points, cell with vacuum) on 16 vCPUs, summing to 31 min.", "Together these used 21 vCPU-hours.", "These runs were for 5 cuts of its faces together."]}}